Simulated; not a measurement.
{"formula": "Sr2Rh3IrGa4", "space_group": "P-4m2", "property": "relaxed structure and formation energy", "method": {"name": "r²SCAN", "program": "dft", "known_error": "On alloys and other crystals with few anions or none in our tests, it missed measured formation enthalpies by 0.05 eV per atom and volumes by 1.5% on average. Its competing phases and elements may have used any of our builds. Put on one zero, their energies agreed within 0.13 meV per atom in nine of ten, but about one magnetic run in fifty ended in another state."}, "notes": ["A learned potential took the relaxation's first steps, and DFT finished it. No distortion of lower symmetry was looked for, except any that an order of spins or orbitals brings, so the crystal may be unstable against one.", "The values with spin–orbit coupling rest on a further run, with no atom moved. All the others leave it out.", "The hull is built from a list of measured and predicted phases of these elements, in the same method. Most of those were relaxed by a learned potential and then loosely by DFT, which in a few left the potential's cell as it was.", "In our tests the cohesive energies of 22 transition metals missed by 0.4 eV per atom on average, and a compound carries its elements' errors in proportion.", "The states at the Fermi level are averaged over about 0.1 eV.", "A label such as Rh1 counts that element's sites, in the structure's order.", "The formation energy is relative to fcc Sr (ferromagnetic in r²SCAN, unlike the real metal; the moments lower that metal by about 8 meV per Sr atom), fcc Rh, fcc Ir and α-Ga.", "Our list of phases has no other structure of this formula, so none was compared."], "values": {"formation_energy_eV_per_atom": -0.699, "energy_above_hull_meV_per_atom": 45, "cohesive_energy_eV_per_atom": 4.54, "band_gap_eV": 0.0, "states_at_fermi_level_per_eV_per_atom": 0.38, "unenhanced_sommerfeld_coefficient_mJ_per_K2_per_mol_of_atoms": 0.9, "density_g_per_cm3": 8.34, "volume_Å3_per_atom": 19.02, "magnetic_order": "none", "formation_energy_with_spin_orbit_eV_per_atom": -0.692, "band_gap_with_spin_orbit_eV": 0.0, "states_at_fermi_level_with_spin_orbit_per_eV_per_atom": 0.38, "dimensions_of_bonding": 3, "is_polar": false, "nearest_neighbours_Å": {"Rh–Ga": 2.49, "Ir–Ga": 2.5, "Sr–Rh": 3.24}, "neighbours": {"Sr": "6 Rh (2 at 3.24 and 4 at 3.39 Å), 2 Ir at 3.24 Å and 8 Ga (4 at 3.30 and 4 at 3.40 Å)", "Rh1": "4 Ga at 2.50 Å, 4 Ir at 3.08 Å and 4 Sr at 3.24 Å [distorted cuboctahedron]", "Rh2": "5 Ga (4 at 2.49 and 1 at 2.57 Å) and 4 Sr at 3.39 Å", "Ir": "4 Ga at 2.50 Å, 4 Rh at 3.08 Å and 4 Sr at 3.24 Å [distorted cuboctahedron]", "Ga1 and Ga2": "4 Rh at 2.49 Å, 4 Ga at 3.08 Å and 4 Sr at 3.40 Å", "Ga3": "3 Rh (2 at 2.50 and 1 at 2.57 Å), 2 Ir at 2.50 Å and 4 Sr at 3.30 Å"}, "shortest_distances_of_other_pairs_Å": {"Rh–Rh": 3.92}, "lowest_mixture_of_other_formulas": [{"formula": "SrRh2Ga2", "space_group": "Fddd", "share_of_atoms": 0.75, "formation_energy_eV_per_atom": -0.768, "structure_is_from": "the Materials Project"}, {"formula": "SrIr2Ga2", "space_group": "Fddd", "share_of_atoms": 0.25, "formation_energy_eV_per_atom": -0.674, "structure_is_by_analogy": true}], "energy_above_that_mixture_meV_per_atom": 45}, "structure": {"cell": {"a": 4.36, "c": 10.003}, "sites": [["Sr", "2g", 0, 0.5, 0.2391], ["Rh", "1a", 0, 0, 0], ["Rh", "2g", 0, 0.5, 0.621], ["Ir", "1b", 0.5, 0.5, 0], ["Ga", "1c", 0.5, 0.5, 0.5], ["Ga", "1d", 0, 0, 0.5], ["Ga", "2g", 0, 0.5, 0.8779]], "relaxed_in": "r²SCAN", "before_relaxation": {"source": "a calculated one from the Alexandria database", "space_group": "P-4m2", "cell": {"a": 4.38, "c": 10.16}, "sites": [["Sr", "2g", 0, 0.5, 0.239], ["Rh", "1a", 0, 0, 0], ["Rh", "2g", 0, 0.5, 0.6233], ["Ir", "1b", 0.5, 0.5, 0], ["Ga", "1c", 0.5, 0.5, 0.5], ["Ga", "1d", 0, 0, 0.5], ["Ga", "2g", 0, 0.5, 0.8771]]}}, "notes_on_the_results": {"notes": ["No lower state came from starting with parallel spins."]}, "run_times": {"relaxation_and_ground_state": ["The learned potential PET-MAD, first guess at the structure, which DFT may not use (10 atoms): 9 s on 4 vCPUs (AMD EPYC).", "r²SCAN single point, 5 runs (10 atoms): from 13 s (192 k-points, light settings) to 27 s (192 k-points, spin-polarised, light settings) on 4 vCPUs (AMD EPYC), summing to 1.8 min.", "r²SCAN relaxation (10 atoms, 196 k-points, 5 steps): 31 s on 4 vCPUs (AMD EPYC).", "r²SCAN single point with band energies (10 atoms, 256 k-points, bands at 126 k-points): 20 s on 16 vCPUs (AMD EPYC).", "r²SCAN single point with density of states (10 atoms, 147 k-points, 1,176-point k-mesh for the density of states): 37 s on 4 vCPUs (AMD EPYC).", "r²SCAN+SOC single point with density of states (10 atoms, 147 k-points, 1,176-point k-mesh for the density of states): 41 s on 16 vCPUs (AMD EPYC).", "Together these used 28 vCPU-minutes."]}}